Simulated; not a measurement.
{"formula": "PtCu6Au3", "space_group": "P2_1/m", "property": "Mössbauer parameters", "of": {"nucleus": "197Au"}, "method": {"name": "r²SCAN", "program": "dft", "known_error": "Those of linear gold(I) were 11 to 38% too small, and those of square-planar gold(III) up to 1.9 mm/s off, most of all where the measured one is near zero."}, "notes": ["Spin–orbit coupling is left out, which can move the gradients at and beside Pt and Au. In our tests it moved some heavy elements' by next to nothing, and Bi's in Bi₂Se₃ by over half."], "caution": "Some of these results are doubtful; see the notes after them.", "structure": {"cell": {"a": 7.141, "b": 4.41, "c": 9.395, "beta": 111.55}, "sites": [["Pt", "2e", 0.1131, 0.25, 0.0741], ["Cu", "2e", 0.1161, 0.25, 0.5742], ["Cu", "2e", 0.3113, 0.25, 0.3686], ["Cu", "2e", 0.5019, 0.25, 0.1794], ["Cu", "2e", 0.5106, 0.25, 0.6727], ["Cu", "2e", 0.7146, 0.25, 0.964], ["Cu", "2e", 0.9011, 0.25, 0.7761], ["Au", "2e", 0.3273, 0.25, 0.877], ["Au", "2e", 0.7044, 0.25, 0.4791], ["Au", "2e", 0.9157, 0.25, 0.2781]], "relaxed_in": "r²SCAN", "starting_structure": "a calculated one from the Alexandria database"}, "values": {"sites": {"Au1": {"isomer_shift_mm_per_s": null, "quadrupole_splitting_mm_per_s": -1.03, "Vzz_1e21_V_per_m2": -9.7, "asymmetry": 0.08, "Vzz_axis": "along its bonds to Cu and Pt"}, "Au2": {"isomer_shift_mm_per_s": null, "quadrupole_splitting_mm_per_s": -0.72, "Vzz_1e21_V_per_m2": -6.77, "asymmetry": 0.06, "Vzz_axis": "along its bonds to Au and Cu"}, "Au3": {"isomer_shift_mm_per_s": null, "quadrupole_splitting_mm_per_s": -1.07, "Vzz_1e21_V_per_m2": -9.99, "asymmetry": 0.29, "Vzz_axis": "along its bonds to Au and Pt"}}}, "ground_state": {"method": "r²SCAN", "program": "dft", "energy_above_hull_meV_per_atom": 27, "magnetic_order": "none"}, "notes_on_the_results": {"notes": ["The parameters are for atoms at rest. Velocities are for the γ ray of 77.3 keV. The splitting has the sign of eQVzz, for the ground level's tabulated quadrupole moment Q of +547 mb (Stone, IAEA, INDC(NDS)-0833, 2021). A site's number counts its element's sites in the structure's order.", "At Au1 the isomer shift comes out as +1.76 mm/s.", "At Au2 the isomer shift comes out as +2.34 mm/s.", "At Au2, a coarser mesh of k-points changes the quadrupole splitting by 0.05 mm/s.", "At Au3 the isomer shift comes out as +1.54 mm/s.", "By Löwdin's projections in the DFT code, Au1's d orbitals hold 9.75 electrons, and dxy + dx²−y² − (dxz + dyz)/2 − dz² is +0.02, with z along the axis of Vzz; Au2's d orbitals hold 9.75 electrons, and dxy + dx²−y² − (dxz + dyz)/2 − dz² is +0.02, with z along the axis of Vzz; Au3's d orbitals hold 9.75 electrons, and dxy + dx²−y² − (dxz + dyz)/2 − dz² is +0.02, with z along the axis of Vzz. These counts move charge from anions to cations, so they compare only between sites with like neighbours, and to about 0.03 electron. A positive imbalance makes Vzz more positive, but uneven p orbitals, which aren't counted, often outweigh it.", "The isomer shift is against a source in Pt, from the density at the nucleus by a straight line that is fitted to the measured shifts of 12 sites. It misses those by nearly a fifth of their range, so the shift isn't given as a value."]}, "run_times": {"this_property": ["r²SCAN single point with electric field gradients (20 atoms, 700 k-points): 2.5 min on 16 vCPUs (Intel Xeon).", "r²SCAN single point with electric field gradients on a coarser k-mesh as a check (20 atoms, 324 k-points): 33 s on 16 vCPUs (Intel Xeon).", "r²SCAN single point (20 atoms, 324 k-points): 83 s on 16 vCPUs (Intel Xeon).", "Together these used 71 vCPU-minutes."]}}